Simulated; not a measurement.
{"formula": "Rb2CaUSe4", "space_group": "P2/m", "property": "effective masses", "method": {"name": "r²SCAN+rVV10 without spin–orbit coupling or phonons, as the bare bands' conductivity masses, averaged over each edge's carriers at 300 K", "program": "The DFT code and BoltzTraP2 26.3.1"}, "notes": ["A carrier's mass is the harmonic mean over directions.", "The distance to the next band is the least at one k-point, among the states within 0.1 eV of the edge.", "A density-of-states mass is that of one band with both spins which would hold as many carriers.", "The moments are held in their order, which a real crystal may have lost at 300 K. Another order, even of nearly the same energy, can halve or double a heavy mass.", "In reality an actinide's 5f bands are much changed by spin–orbit coupling and by correlation, which are left out, so the figures for any edge that is made of them are only a rough guide.", "Coordinates of k are in the reciprocal axes of the conventional cell.", "The remaining notes are on the crystal's structure and ground state.", "A partly filled 5f shell has several states in r²SCAN, and a calculation can end in one that is up to 0.1 eV per atom above the lowest, with another gap and another ranking of the magnetic orders.", "The ground state's moments on uranium are the spins alone, without the orbital moments that spin–orbit coupling brings. The real moments on uranium, and their order, may be quite different, or they may vanish.", "r²SCAN puts the filled 5f levels of uranium too high and the empty ones too low, so the real gap may be much wider than r²SCAN's.", "The ground state's two gaps alone don't show whether spin–orbit coupling has inverted the bands.", "With spin–orbit coupling a gap in r²SCAN+rVV10 is usually too narrow, unless the bands are inverted, so it needn't be nearer the real one than the gap without.", "r²SCAN+rVV10 can choose the wrong magnetic order, or give one to a crystal that really has none."], "caution": "Some of these results are doubtful; see the notes after them.", "structure": {"cell": {"a": 7.348, "b": 4.317, "c": 8.228, "beta": 107.41}, "sites": [["Rb", "1a", 0, 0, 0], ["Rb", "1e", 0.5, 0.5, 0], ["Ca", "1f", 0, 0.5, 0.5], ["U", "1g", 0.5, 0, 0.5], ["Se", "2m", 0.2478, 0, 0.6972], ["Se", "2n", 0.2761, 0.5, 0.3017]], "relaxed_in": "r²SCAN+rVV10", "starting_structure": "a calculated one from the Alexandria database"}, "values": {"electron_mass_mₑ": 3.6, "electron_masses_by_direction_mₑ": {"along b": 2.2, "at 4° from a": 2.8, "at 4° from the normal to the ab plane": 35}, "electron_density_of_states_mass_mₑ": 3.2, "effective_density_of_conduction_states_at_300_K_per_cm3": 1.4e+20, "conduction_bottom_at": "zone-boundary point k = (0, 0.5, 0.5)", "distance_to_the_next_conduction_band_of_its_spin_eV": 0.18, "distance_to_the_conduction_bottom_of_the_other_spin_eV": 0.94, "hole_mass_mₑ": 1.7, "hole_masses_by_direction_mₑ": {"along b": 0.59, "at 14° from the normal to the bc plane": 16, "at 14° from c": 40}, "hole_density_of_states_mass_mₑ": 2.3, "effective_density_of_valence_states_at_300_K_per_cm3": 8.6e+19, "valence_top_at": "Γ", "distance_to_the_next_valence_band_of_its_spin_eV": 0.37, "distance_to_the_valence_top_of_the_other_spin_eV": 1.17}, "ground_state": {"method": "r²SCAN+rVV10", "program": "dft", "energy_above_hull_meV_per_atom": 0, "magnetic_order": "ferromagnetic", "kind_of_order_is_decided_in_this_method": false}, "notes_on_the_results": {"notes": ["The gap of these bands, 0.52 eV, is well under HSE06's, 2.25, so their edges may be other states than the real ones, or have other shapes.", "The remaining notes are on the crystal's structure and ground state.", "The magnetic order is undecided, since the states that were compared may fill their orbitals differently."], "on_the_method": {"known_error": "We have no test on magnets or on bands as narrow as its electrons', whose masses depend strongly on the functional, and whose real carriers often hop as small polarons."}}, "run_times": {"this_property": ["r²SCAN+rVV10 single point with band energies, 6 runs (8 atoms, 168 k-points, spin-polarised): from 14 s (bands at 64 k-points) to 71 s (bands at 320 k-points) on 16 vCPUs, summing to 4.2 min.", "BoltzTraP2, band interpolation and Boltzmann transport (8 atoms, 5 bands, 627 irreducible k-points): 24 s on 4 vCPUs (Intel Xeon).", "Together these used 69 vCPU-minutes."]}}